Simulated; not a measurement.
{"formula": "Ag4SbSe4", "space_group": "C2/m", "property": "electric field gradients and quadrupole couplings", "method": {"name": "r²SCAN+rVV10", "program": "dft", "known_error": "In our tests on 74 crystals, 83 quadrupole couplings of various elements lay typically 10% from the measured ones, and within 25% four times in five, though small ones can be far off."}, "notes": ["The gradients are for atoms at rest. Vzz is the tensor's principal value of largest size. A coupling is the size of eQVzz/h, for the isotope's tabulated quadrupole moment Q (Stone, IAEA, INDC(NDS)-0833, 2021). A site's number counts its element's sites in the structure's order.", "Spin–orbit coupling is left out, which can move the gradients at and beside Sb. In our tests it moved some heavy elements' by next to nothing, and Bi's in Bi₂Se₃ by over half."], "caution": "Some of these results are doubtful; see the notes after them.", "structure": {"cell": {"a": 12.53, "b": 3.935, "c": 10.795, "beta": 131.21}, "sites": [["Ag", "4i", 0.1076, 0, 0.7315], ["Ag", "4i", 0.3539, 0, 0.6036], ["Sb", "2a", 0, 0, 0], ["Se", "4i", 0.2804, 0, 0.3192], ["Se", "4i", 0.4103, 0, 0.0997]], "relaxed_in": "r²SCAN+rVV10", "starting_structure": "a calculated one from the Alexandria database"}, "values": {"sites": {"Ag1": {"Vzz_1e21_V_per_m2": 8.41, "asymmetry": 0.17}, "Ag2": {"Vzz_1e21_V_per_m2": -9.93, "asymmetry": 0.38}, "Sb": {"Vzz_1e21_V_per_m2": 3.67, "asymmetry": 0.89, "Vzz_axis": "towards a neighbouring Se", "isotope": "121Sb", "quadrupole_coupling_size_MHz": 48.1, "highest_NQR_line_MHz": 13.0}, "Se1": {"Vzz_1e21_V_per_m2": -7.5, "asymmetry": 0.81}, "Se2": {"Vzz_1e21_V_per_m2": -16.5, "asymmetry": 0.03}}}, "ground_state": {"method": "r²SCAN+rVV10", "program": "dft", "energy_above_hull_meV_per_atom": 69, "magnetic_order": "none"}, "notes_on_the_results": {"notes": ["By Löwdin's projections, Sb's p orbital along the axis of Vzz holds 0.83 electrons, and the two across it 0.83 each on average. These counts move charge from anions to cations, so they compare only between sites with like neighbours, and to about 0.03 electron. In our tests an imbalance of under 0.2 electron followed the gradient poorly.", "At Ag1, Ag2, Se1 and Se2, a coarser mesh of k-points may change the gradient by up to a quarter, or by 0.04 × 10²¹ V/m² where it is small.", "Where the asymmetry is near 1, Vzz's sign and axis say little.", "The remaining notes are on the crystal's structure and ground state.", "The crystal's relaxation moved far from the starting structure."]}, "run_times": {"this_property": ["r²SCAN+rVV10 single point with electric field gradients, 2 runs (9 atoms): 26 s (960 k-points) and 51 s (2,112 k-points) on 16 vCPUs (Intel Xeon).", "r²SCAN+rVV10 single point (9 atoms, 480 k-points): 31 s on 16 vCPUs (Intel Xeon).", "Together these used 29 vCPU-minutes."]}}